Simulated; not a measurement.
{"formula": "NbRu", "space_group": "P4/mmm", "property": "vacancy", "of": {"defect": "Nb vacancy", "charge": 0}, "method": {"name": "r²SCAN supercell, relaxed in a fixed cell", "program": "dft", "known_error": "In 25 pure metals the vacancy's energy was 0.3 eV from the measured one on average and up to 1.1 eV off; no alloy or metallic compound was checked, and of magnetic compounds only two oxides, whose O vacancies were 0.3 and 0.9 eV too high."}, "notes": ["The remaining notes are on the crystal's structure and ground state.", "A real form can lie above another if it is made at high pressure or temperature. DFT can also misrank two forms, as r²SCAN puts rutile above anatase, and hcp Co above bcc."], "caution": "The crystal's structure or ground state is in some doubt; see the notes after the results.", "structure": {"cell": {"a": 3.051, "c": 3.39}, "sites": [["Nb", "1a", 0, 0, 0], ["Ru", "1d", 0.5, 0.5, 0.5]], "relaxed_in": "r²SCAN", "starting_structure": "a calculated one from the Materials Project"}, "values": {"formation_energy_with_its_atom_put_in_its_element_eV": null, "element_as": null, "change_of_net_moment_muB": null}, "ground_state": {"method": "r²SCAN", "program": "dft", "energy_above_hull_meV_per_atom": 80, "magnetic_order": "none"}, "notes_on_the_results": {"notes": ["Its energy isn't settled. The crystal itself has a lower form, into which the defect lets it relax. With the atom put back, the supercell of 48 atoms relaxes to 69 meV per atom under the crystal, or 3.30 eV in all. There Nb has moved furthest, by 0.38 Å, and to within 0.1 Å the space group is P-1. In a supercell of 48 atoms that repeats every 9.3 Å, the calculation gave 1.84 eV for the vacancy, against bcc Nb (space group Im-3m). The vacancy is set against the supercell relaxed without it, which lies 3.30 eV under the undistorted crystal. A lone vacancy's energy in this crystal may be very different, so nothing here counts as a value. A learned potential (PET-OMat) finds the crystal itself ready to distort, as DFT does, so DFT started from the undistorted crystal. Other minima weren't looked for, and one may be lower.", "The remaining notes are on the crystal's structure and ground state.", "The crystal lies 80 meV per atom above another structure of this formula, one built by analogy with a form of Nb₅VRu₆, in space group Immm."]}, "run_times": {"this_property": ["The learned potential PET-OMat, relaxations of a supercell with a vacancy (47 atoms, 1 defect position): 21 s on 16 vCPUs (AMD EPYC).", "r²SCAN relaxation in a fixed cell, 2 runs (3×3×3 k-mesh, 13 steps): 5.6 min (47 atoms) and 5.8 min (48 atoms) on 16 vCPUs (AMD EPYC).", "r²SCAN single point, 4 runs: from 3.2 min (47 atoms, 3×3×3 k-mesh, spin-polarised) to 9.7 min (48 atoms, 210 k-points) on 16 vCPUs, summing to 23 min.", "r²SCAN single point, 2 runs (2 atoms): 3 s (648 k-points) and 32 s (5,040 k-points) on 4 vCPUs (AMD EPYC).", "Together these used 9.4 vCPU-hours.", "Its runs, timed or not, include those on the perfect crystal, but not any shared ones behind its element's energy."]}}